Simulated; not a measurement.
{"material": "amorphous SiO₂/largely crystalline HfO₂ with an oxide layer of 75% B and 25% Ce", "family": "dipole layers between amorphous silica and largely crystalline hafnia", "design": {"dopant": "B", "codopant": "Ce", "share": 25}, "added_cations_1e14_per_cm2": {"B": 5.44, "Ce": 1.81}, "method": "Learned potentials made this structure. NEP89 quenched the two films, and PET-MAD relaxed them, and then, with every mass set to 25 u, melted the middle of the stack at 5000 K, held it at 3200 K for 4.5 ps, cooled it to 1400 K in 9 ps and then to 100 K, and relaxed it. r²SCAN at 500 eV (PAW, Γ point, dipole correction) then relaxed it for up to 12 steps, towards 0.12 eV/Å. Atoms tagged 0 stayed where the potentials put them, and those tagged 2 moved as one body. The undoped stacks' and crystalline oxides' values were calculated beforehand in the DFT code, with the same PAW files. A threshold shift is the vacuum step of a blank, which is the same stack with a layer of HfO₂, less this stack's.", "check_against_measurements": "This method missed its check: for six elements, differences between mean shifts were 0.32 V off, where 0.25 was allowed and predicting no change gives 0.44. That supports a large change's direction, and not its size. The other quantities are unchecked. No measured shift was compared for B. No measured shift was compared for Ce.", "limits": "There is no silicon channel, gate metal or fixed charge, and the layer was put at the interface by hand. The potentials have no explicit long-range electrostatics. PET-MAD's energies favour large dipoles more than r²SCAN's do, so it probably exaggerates differences between layers. The slab's free faces can set its gap. The melt's height is fixed by an assumed volume for each oxide, which the added thickness mostly repeats.", "note": "This is one small glass. Its step scatters from glass to glass by 0.6 to 1.2 V, depending on the layer, so only the mean of many is a prediction. A state's shares are as the DFT code divides it among the atoms, and another division would give other shares.", "zero_of_the_shifts": "The blank only adds HfO₂ to HfO₂, which should shift nothing, yet its vacuum step lies 0.26 ± 0.05 V from that of the stack with no layer, for an unknown cause. So the zero of these shifts is unsure by about that much, and those from the blank were mostly more negative than the measured ones.", "threshold_shift_of_all_cells_V": {"mean": -0.508, "standard_error": 0.073, "cells": 122, "mean_from_the_stack_with_no_layer": -0.241}, "r2SCAN": {"vacuum_step_hafnia_less_silica_eV": -0.741, "slab_gap_eV": 0.845, "highest_filled_state_shares": {"Si": 0.01, "O": 0.93, "Hf": 0.06, "B": 0.0, "Ce": 0.0}, "lowest_empty_state_shares": {"Si": 0.0, "O": 0.04, "Hf": 0.0, "B": 0.0, "Ce": 0.96}, "threshold_shift_V": -1.661, "largest_force_left_eV_per_angstrom": 0.043, "dopants": {"B": {"effective_coordination_number": 3.06, "oxygen_bond_angstrom": 1.383, "share_of_its_oxygens_on_Si": 0.33, "share_of_its_oxygens_on_Hf": 0.4}, "Ce": {"effective_coordination_number": 4.84, "oxygen_bond_angstrom": 2.223, "share_of_its_oxygens_on_Si": 0.6, "share_of_its_oxygens_on_Hf": 0.1}}, "Si_O_Si_bridges": 40, "oxygens_on_one_Si": 16, "O_O_bonds": 0}, "structure_from_the_learned_potentials": {"cell_angstrom": [10.5, 10.5, 29.0], "elements": "Si O O O O O Si Si Si O O Si O O O O Si O Si O O Si Si O O O Si O O Si O O Si Si O Si O Si O O Si Si Si O O O O O Si O O O O O O O O O Si O O O Si O Si O Si O O O Si O Hf Hf Hf O O O O O O O O O O O O Hf Hf Hf O O Hf Hf Hf O Hf Hf O Hf Hf O O O O O Hf O O O Hf Hf O Hf O O O Hf O Hf O O O O O O O O Hf O O O O O O Hf Hf Hf O Hf O O O O B Ce O O B O O O O B O O B Ce B B O O O O O", "tags": "111000101110100101011000000101000111100011001001010100101011011010010101222211222112211111121122212121211122111121112212211112222212212122211122111111111111111111111", "positions_angstrom": [[9.328, 6.192, 11.17], [8.928, 5.245, 9.916], [6.014, 1.084, 10.435], [1.648, 9.165, 5.679], [3.771, 7.743, 5.301], [7.476, 1.032, 5.942], [2.637, 2.348, 12.051], [8.667, 5.42, 8.355], [8.751, 6.166, 16.198], [1.846, 0.982, 11.856], [6.156, 3.35, 11.422], [5.131, 8.196, 6.088], [0.099, 9.852, 12.784], [7.151, 5.95, 8.235], [3.136, 3.356, 7.244], [9.325, 1.092, 13.821], [9.757, 3.975, 6.332], [8.518, 5.72, 12.463], [4.71, 3.02, 7.216], [3.697, 2.525, 10.847], [1.761, 4.381, 9.416], [0.182, 9.459, 6.295], [2.316, 7.725, 5.997], [6.136, 0.165, 7.964], [9.752, 8.157, 5.957], [8.655, 4.036, 7.521], [6.038, 0.501, 6.404], [1.817, 9.136, 10.87], [9.465, 2.635, 5.527], [1.612, 4.84, 10.985], [4.958, 1.707, 6.278], [1.26, 6.576, 5.578], [10.224, 6.617, 6.142], [3.413, 8.949, 10.729], [8.072, 3.723, 18.921], [5.232, 2.566, 10.355], [8.029, 10.189, 11.837], [5.891, 5.716, 7.246], [1.317, 1.88, 8.546], [0.708, 3.971, 7.05], [5.731, 10.261, 9.472], [7.027, 10.11, 17.15], [0.189, 0.71, 8.704], [9.818, 6.382, 7.714], [8.203, 10.194, 19.613], [0.458, 9.828, 7.871], [9.933, 0.17, 5.579], [6.603, 9.012, 10.03], [9.016, 1.282, 6.295], [1.487, 3.499, 11.906], [6.062, 6.858, 6.072], [10.399, 0.336, 10.241], [9.345, 1.273, 7.916], [4.539, 5.926, 8.138], [3.615, 7.543, 9.97], [2.402, 7.455, 7.607], [8.83, 7.751, 10.927], [9.585, 5.311, 5.404], [0.869, 10.313, 11.429], [3.018, 5.466, 11.487], [4.741, 8.423, 7.659], [4.13, 8.854, 12.161], [7.58, 8.733, 11.331], [5.104, 2.772, 8.76], [5.143, 7.93, 13.032], [5.697, 9.625, 5.581], [1.774, 3.389, 8.115], [0.441, 5.935, 11.264], [5.662, 4.224, 6.646], [8.093, 6.629, 17.671], [3.788, 7.325, 8.414], [4.133, 10.054, 9.776], [4.426, 4.438, 23.259], [7.926, 9.69, 23.278], [6.176, 1.774, 22.163], [7.926, 0.658, 21.885], [0.874, 7.556, 18.153], [6.302, 10.146, 15.707], [6.178, 8.396, 23.647], [4.427, 3.185, 21.675], [7.93, 8.44, 21.692], [0.192, 10.146, 15.124], [2.697, 1.834, 19.986], [6.174, 5.585, 23.692], [6.173, 0.339, 23.699], [5.65, 0.253, 13.556], [5.015, 3.115, 17.709], [3.516, 6.813, 15.555], [2.208, 5.97, 18.493], [9.109, 5.304, 18.825], [6.168, 7.358, 20.025], [4.426, 0.658, 21.877], [4.772, 3.315, 15.809], [4.355, 2.863, 19.532], [4.425, 9.692, 23.274], [0.926, 0.659, 21.878], [0.926, 4.439, 23.265], [7.923, 1.715, 19.302], [4.428, 8.437, 21.691], [4.497, 8.276, 19.227], [7.924, 4.438, 23.263], [2.078, 5.448, 16.502], [2.676, 0.342, 23.695], [10.474, 3.08, 14.548], [6.066, 1.867, 20.061], [3.021, 4.34, 19.299], [2.678, 7.028, 22.172], [9.672, 3.146, 23.638], [0.33, 10.021, 18.353], [9.731, 7.303, 15.658], [1.02, 2.902, 19.513], [1.34, 8.963, 19.611], [9.679, 8.398, 23.648], [7.845, 8.35, 19.373], [9.858, 1.934, 20.039], [0.529, 4.864, 19.191], [7.926, 5.913, 21.879], [9.675, 1.776, 22.167], [2.768, 2.763, 15.568], [9.677, 7.029, 22.173], [2.678, 5.586, 23.692], [2.711, 7.22, 20.038], [3.112, 9.679, 19.298], [9.351, 7.073, 19.996], [2.716, 6.295, 13.742], [2.677, 3.146, 23.63], [0.921, 3.186, 21.681], [9.677, 0.341, 23.699], [2.676, 1.775, 22.161], [7.925, 3.186, 21.678], [0.811, 2.607, 17.583], [9.676, 5.586, 23.693], [0.928, 5.911, 21.879], [4.698, 5.242, 15.424], [0.926, 8.436, 21.691], [10.41, 8.81, 16.798], [0.926, 9.693, 23.274], [6.177, 7.028, 22.171], [6.175, 3.144, 23.632], [0.967, 3.777, 16.087], [4.841, 6.329, 12.633], [9.72, 4.938, 16.787], [4.427, 5.911, 21.874], [2.676, 8.398, 23.645], [3.449, 6.008, 12.652], [7.094, 1.433, 12.621], [3.826, 7.128, 17.674], [7.36, 1.146, 17.496], [9.495, 2.516, 13.847], [6.683, 8.046, 12.53], [6.062, 9.244, 18.208], [1.954, 8.797, 15.809], [4.454, 1.166, 15.401], [3.169, 1.587, 14.696], [2.32, 0.456, 14.617], [3.458, 2.216, 13.423], [10.191, 0.036, 13.88], [6.856, 4.876, 13.384], [5.445, 0.319, 14.896], [1.67, 9.94, 15.166], [8.538, 3.116, 13.11], [4.782, 8.049, 14.59], [7.644, 5.624, 15.185], [8.398, 9.202, 17.157], [6.204, 3.052, 14.384]]}, "structure_after_r2SCAN": {"cell_angstrom": [10.5, 10.5, 29.0], "elements": "Si O O O O O Si Si Si O O Si O O O O Si O Si O O Si Si O O O Si O O Si O O Si Si O Si O Si O O Si Si Si O O O O O Si O O O O O O O O O Si O O O Si O Si O Si O O O Si O Hf Hf Hf O O O O O O O O O O O O Hf Hf Hf O O Hf Hf Hf O Hf Hf O Hf Hf O O O O O Hf O O O Hf Hf O Hf O O O Hf O Hf O O O O O O O O Hf O O O O O O Hf Hf Hf O Hf O O O O B Ce O O B O O O O B O O B Ce B B O O O O O", "tags": "111000101110100101011000000101000111100011001001010100101011011010010101222211222112211111121122212121211122111121112212211112222212212122211122111111111111111111111", "positions_angstrom": [[9.384, 6.172, 11.153], [8.95, 5.222, 9.91], [6.075, 1.073, 10.424], [1.648, 9.165, 5.679], [3.771, 7.743, 5.301], [7.476, 1.032, 5.942], [2.73, 2.314, 12.044], [8.667, 5.42, 8.355], [9.01, 6.104, 16.175], [1.941, 0.95, 11.826], [6.253, 3.338, 11.399], [5.131, 8.196, 6.088], [0.203, 9.831, 12.784], [7.151, 5.95, 8.235], [3.136, 3.356, 7.244], [9.453, 1.06, 13.836], [9.757, 3.975, 6.332], [8.575, 5.73, 12.455], [4.71, 3.02, 7.216], [3.775, 2.524, 10.84], [1.787, 4.361, 9.423], [0.182, 9.459, 6.295], [2.316, 7.725, 5.997], [6.136, 0.165, 7.964], [9.752, 8.157, 5.957], [8.655, 4.036, 7.521], [6.038, 0.501, 6.404], [1.862, 9.111, 10.85], [9.465, 2.635, 5.527], [1.671, 4.803, 10.996], [4.958, 1.707, 6.278], [1.26, 6.576, 5.578], [10.224, 6.617, 6.142], [3.458, 8.925, 10.739], [8.372, 3.654, 18.897], [5.304, 2.561, 10.347], [8.142, 10.172, 11.779], [5.891, 5.716, 7.246], [1.317, 1.88, 8.546], [0.708, 3.971, 7.05], [5.773, 10.252, 9.473], [7.291, 10.039, 17.138], [0.189, 0.71, 8.704], [9.818, 6.382, 7.714], [8.436, 10.112, 19.562], [0.458, 9.828, 7.871], [9.933, 0.17, 5.579], [6.678, 9.011, 9.99], [9.016, 1.282, 6.295], [1.572, 3.46, 11.918], [6.062, 6.858, 6.072], [10.447, 0.338, 10.25], [9.345, 1.273, 7.916], [4.539, 5.926, 8.138], [3.652, 7.525, 9.973], [2.402, 7.455, 7.607], [8.905, 7.729, 10.872], [9.585, 5.311, 5.404], [0.937, 10.298, 11.417], [3.076, 5.442, 11.477], [4.741, 8.423, 7.659], [4.18, 8.814, 12.17], [7.668, 8.723, 11.279], [5.104, 2.772, 8.76], [5.241, 7.892, 12.986], [5.697, 9.625, 5.581], [1.774, 3.389, 8.115], [0.488, 5.885, 11.26], [5.662, 4.224, 6.646], [8.386, 6.569, 17.654], [3.788, 7.325, 8.414], [4.185, 10.035, 9.799], [4.753, 4.317, 23.231], [8.253, 9.569, 23.249], [6.503, 1.652, 22.134], [8.253, 0.537, 21.857], [1.18, 7.428, 18.09], [6.496, 10.105, 15.719], [6.505, 8.275, 23.618], [4.754, 3.064, 21.646], [8.257, 8.318, 21.664], [0.368, 10.112, 15.116], [3.018, 1.71, 19.946], [6.501, 5.464, 23.664], [6.5, 0.218, 23.67], [5.872, 0.196, 13.548], [5.257, 3.063, 17.672], [3.755, 6.703, 15.55], [2.502, 5.84, 18.479], [9.407, 5.229, 18.801], [6.474, 7.245, 19.997], [4.753, 0.536, 21.849], [4.964, 3.23, 15.792], [4.663, 2.755, 19.525], [4.753, 9.571, 23.246], [1.253, 0.538, 21.85], [1.253, 4.318, 23.236], [8.237, 1.636, 19.276], [4.755, 8.316, 21.663], [4.798, 8.157, 19.198], [8.252, 4.316, 23.235], [2.371, 5.31, 16.487], [3.003, 0.221, 23.667], [10.662, 3.014, 14.528], [6.378, 1.767, 20.029], [3.291, 4.211, 19.307], [3.005, 6.906, 22.143], [10.0, 3.025, 23.61], [0.564, 9.871, 18.376], [9.987, 7.228, 15.607], [1.341, 2.797, 19.492], [1.625, 8.804, 19.578], [10.006, 8.277, 23.62], [8.139, 8.255, 19.37], [10.178, 1.825, 20.01], [0.819, 4.755, 19.143], [8.254, 5.792, 21.851], [10.002, 1.655, 22.138], [2.968, 2.7, 15.536], [10.005, 6.908, 22.144], [3.005, 5.465, 23.664], [3.028, 7.083, 20.006], [3.385, 9.528, 19.239], [9.689, 6.997, 19.962], [2.861, 6.212, 13.761], [3.004, 3.025, 23.602], [1.248, 3.064, 21.652], [10.004, 0.22, 23.671], [3.003, 1.654, 22.133], [8.253, 3.065, 21.649], [1.069, 2.516, 17.558], [10.003, 5.465, 23.664], [1.255, 5.789, 21.85], [4.962, 5.153, 15.295], [1.254, 8.315, 21.662], [10.668, 8.715, 16.78], [1.253, 9.572, 23.245], [6.504, 6.907, 22.143], [6.502, 3.023, 23.603], [1.173, 3.693, 16.076], [4.94, 6.296, 12.573], [9.982, 4.87, 16.749], [4.754, 5.79, 21.846], [3.003, 8.277, 23.616], [3.551, 5.96, 12.639], [7.244, 1.439, 12.576], [4.121, 7.006, 17.628], [7.64, 1.08, 17.47], [9.647, 2.484, 13.853], [6.765, 8.034, 12.46], [6.333, 9.15, 18.182], [2.155, 8.769, 15.768], [4.641, 1.101, 15.359], [3.346, 1.537, 14.659], [2.48, 0.426, 14.573], [3.607, 2.164, 13.379], [10.329, 0.009, 13.896], [6.951, 4.867, 13.438], [5.653, 0.259, 14.891], [1.846, 9.909, 15.134], [8.696, 3.104, 13.119], [4.964, 7.976, 14.559], [7.87, 5.556, 15.194], [8.659, 9.137, 17.09], [6.393, 2.977, 14.36]]}, "run_times": ["melt and quench of 2 cells with the learned potential PET-MAD, 64 runs (165 atoms): 2,127 to 4,550 s each on 4 vCPUs (AMD EPYC, Intel Xeon).", "r²SCAN relaxation, 126 runs (165 atoms): 375 to 9,217 s each on 16 vCPUs (AMD EPYC, Intel Xeon).", "HSE06 single point, 3 runs (165 atoms): 893 to 955 s each on 16 vCPUs (Intel Xeon).", "r²SCAN relaxation, with no result as it passed its time limit: 21,604 s on 16 vCPUs (Intel Xeon)."]}